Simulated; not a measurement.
{"formula": "BaNiSi3", "space_group": "Cmcm", "property": "Bader charges", "method": {"name": "r²SCAN, with Bader's analysis of the density", "program": "our DFT code", "known_error": "In our tests on over 100 crystals, our DFT code's and VASP's mean charges of an element differed by 0.01 e in the median, and by about 0.3 e at most, in perchlorates, where our DFT code's match a calculation with all the electrons."}, "notes": ["Sites are numbered by element in the order of the structure's list, and are given only where an element's atoms differ by 0.05 e or more.", "A Bader charge is not an oxidation state: in a salt it's usually smaller, and in an alloy it also counts how the atoms share the space.", "Our own script averages the atoms' charges, and gives any maximum of the density on a bond between two like atoms of a non-metal or metalloid to those atoms.", "Electrons between the atoms, as in an electride, count as an atom's unless the density has a maximum there."], "values": {"mean_charges_e": {"Ba": 1.19, "Ni": -0.65, "Si": -0.18}, "charges_of_unlike_sites_e": {"Si1": -0.42, "Si2": -0.06}, "mean_basin_volumes_Å3": {"Ba": 22.7, "Ni": 15.7, "Si": 18.2}}, "structure": {"cell": {"a": 6.09, "b": 10.008, "c": 6.106}, "sites": [["Ba", "4c", 0, 0.2373, 0.25], ["Ni", "4c", 0, 0.6151, 0.25], ["Si", "4c", 0, 0.8736, 0.25], ["Si", "8e", 0.2827, 0, 0]], "relaxed_in": "r²SCAN", "starting_structure": "a calculated one from the Alexandria database"}, "ground_state": {"method": "r²SCAN", "program": "our DFT code", "energy_above_hull_meV_per_atom": 92, "magnetic_order": "none"}, "run_times": {"this_property": ["Our DFT code, r²SCAN single point with Bader charges (10 atoms, 480 k-points): 25 s on 4 vCPUs (AMD EPYC)."]}}